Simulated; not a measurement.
{"molecule": "GeH2(NH3)", "what": "The cross section and rate for the ionisation of amminedihydridogermanium by electrons, with its polarisability, in the gas", "formula": "H5GeN", "ligands": {"NH3": "ammine"}, "about": "Each species is calculated as one molecule in vacuum, in its lowest form found. Molecules are chosen to fill series, and some have never been made.", "series": ["The ions of MH2(NH3), in the gas", "The ions of GeH2L (L neutral), in the gas"], "method": {"structure": "The lowest form found of the neutral, a singlet, from starts that the learned potential OrbMol-v2 proposed. It was relaxed in ωB97X-D3(BJ), in PySCF.", "cross_section": "The binary-encounter-Bethe (BEB) model of Kim and Rudd (Phys. Rev. A 50, 3954), a formula with no fitted constant, on the binding and kinetic energies of Hartree–Fock orbitals from PySCF 2.15.1. Those are in def2-TZVP. The level with the largest share (96%) of the orbital that ωB97X-D3(BJ)'s ion lacks is moved to ωB97M-V's vertical ionisation energy, as is any that lies above that, and the others keep Hartree–Fock's energies, which are often too deep. The rates depend strongly on those levels, so they're rougher than the peak. It's the total over all the ions that a collision gives, but leaves out excitation followed by autoionisation. Orbitals of like energies are listed together. Atoms beyond Ne have that basis uncontracted, and SBKJC core potentials, after Huo and Kim (Chem. Phys. Lett. 319, 576). Ionisation from those cores is left out.", "on_G₀W₀'s_levels": "The same sum, on ωB97X-D3(BJ)'s orbitals in that basis, with their binding energies from PySCF's G₀W₀ (density-fitted, by analytic continuation), and with no level moved. Each estimates a band of the photoelectron spectrum, without spin–orbit coupling, though beyond about 20 eV a real band often breaks up into satellites. Levels that DFT puts deeper than 40 eV only keep DFT's energies, and are marked so. A level's make-up is Löwdin's, in the free atoms' orbitals.", "dipole_and_polarisability": "ωB97M-V without its VV10 term, in PySCF, with all electrons in x2c-TZVPPall and diffuse functions. The polarisability is the electronic part alone, from the dipole in small static fields."}, "checks_against_measurements": ["On 13 measured peak cross sections of main-group molecules (etchants, CO2 and halides of Si, Ga, Ge and Sn), BEB on Hartree–Fock's levels is off by a mean of 1.54 Å² (20.6%), and it misses the limits that were set beforehand (20% in values, 50% in their differences, and 85% of those with the right sign). Its mean signed error is -9.8%, and its largest is 3.71 Å². Its differences between related molecules are 38% off, and 10 of the 11 that are clearly not zero have the right sign. On those 13, BEB on G₀W₀'s levels is off by 22.7%, and misses the limits too. On 7 more (alcohols, oxides of nitrogen and C2H2), which are too few to judge, the two are off by 12.5% and 20.6%, or 16.1% and 19.5% with a rough value for SiMe4.", "The rates, and the cross sections away from the peak, aren't checked.", "On 240 measured photoelectron bands up to 20 eV, of 50 small closed-shell molecules with no metal (matched in order), G₀W₀ is off by a mean of 0.24 eV (1.6%) and at most 1.0 eV, which passes the limit of 3% that was set beforehand. On 58 measured first bands of closed shells, many with heavy atoms, G₀W₀ is off by a mean of 0.15 eV (1.3%) and at most 0.5 eV, which passes the limit of 3% that was set beforehand. Radicals' aren't checked.", "On 16 measured polarisabilities (of hydrides, halides, three metallocenes and OsO4), ωB97M-V is off by a mean of 0.31 Å³ (3.6%), which passes the limit of 6% that was set beforehand, as do its trends. It had no case like this one, so this counts as unchecked."], "vertical_ionisation_energy_eV": {"ωB97M-V": 7.91, "PBE0-D3(BJ)": 7.84, "r²SCAN-D4": 7.83, "B2GP-PLYP-D3(BJ)": 7.87, "CCSD(T)": 7.98}, "Hartree–Fock_orbitals_[binding_eV,kinetic_eV,electrons]": [[7.8, 11.9, 2, "moved to the ionisation energy"], [10.8, 13.5, 2], [13.6, 33.3, 2], [18.4, 16.5, 2], [19.4, 36.0, 4], [33.4, 49.1, 2], [425.2, 601.8, 2]], "BEB_cross_section_Å²": {"8 eV": 0.0326, "10 eV": 0.823, "12 eV": 1.72, "15 eV": 3.05, "20 eV": 4.77, "30 eV": 7.02, "50 eV": 8.28, "70 eV": 8.21, "100 eV": 7.58, "200 eV": 5.61, "500 eV": 3.14, "1000 eV": 1.86}, "its_peak": {"eV": 56, "Å²": 8.33}, "BEB_rate_coefficient_for_Maxwellian_electrons_m³_per_s": {"kT = 2 eV": {"value": 8.8e-16, "with_the_methods'_highest_and_lowest_ionisation_energies": [8.5e-16, 9.3e-16]}, "kT = 3 eV": {"value": 4.7e-15, "with_the_methods'_highest_and_lowest_ionisation_energies": [4.6e-15, 4.9e-15]}, "kT = 5 eV": {"value": 2.1e-14, "with_the_methods'_highest_and_lowest_ionisation_energies": [2.1e-14, 2.1e-14]}, "kT = 10 eV": {"value": 7.9e-14, "with_the_methods'_highest_and_lowest_ionisation_energies": [7.9e-14, 8.1e-14]}}, "on_G₀W₀'s_levels": {"G₀W₀_levels_[binding_eV,kinetic_eV,electrons,make-up]": [[7.9, 12.4, 2, "61% Ge 4p, 22% Ge 4s"], [10.4, 13.7, 2, "60% H 1s, 38% Ge 4p"], [12.7, 34.8, 2, "56% N 2p"], [16.8, 15.8, 2, "47% Ge 4s, 27% N 2p"], [18.5, 36.5, 4, "66% N 2p, 31% H 1s"], [29.6, 50.0, 2, "60% N 2s, 34% H 1s"], [393.9, 601.4, 2, "100% N 1s", "DFT's"]], "BEB_cross_section_Å²": {"8 eV": 0.027, "10 eV": 0.801, "12 eV": 1.77, "15 eV": 3.21, "20 eV": 5.12, "30 eV": 7.49, "50 eV": 8.81, "70 eV": 8.71, "100 eV": 8.03, "200 eV": 5.93, "500 eV": 3.3, "1000 eV": 1.96}, "its_peak": {"eV": 56, "Å²": 8.85}, "BEB_rate_coefficient_for_Maxwellian_electrons_m³_per_s": {"kT = 2 eV": 9e-16, "kT = 3 eV": 4.9e-15, "kT = 5 eV": 2.2e-14, "kT = 10 eV": 8.4e-14}, "agreement": "Its first level, at 7.93 eV, is within 1% of ωB97M-V's vertical ionisation energy. Its peak is 6% above that on Hartree–Fock's levels, and its rate at kT = 3 eV is 4% above theirs."}, "in_ωB97M-V": {"dipole_moment_D": 4.73, "mean_polarisability_Å³": 8.21}, "atoms_in_ωB97X-D3(BJ)_Å": "Ge 0.000 0.000 0.000; H -0.099 -1.129 1.120; H 0.282 1.140 1.076; N 2.148 -0.361 0.009; H 2.487 -0.400 0.963; H 2.362 -1.239 -0.450; H 2.634 0.382 -0.480", "run_times": ["ωB97X-D3(BJ) relaxations of a neutral species, with its vibrations, and its single points in four functionals and with spin–orbit coupling, and its ions at that structure, its Hartree–Fock orbitals and its dipole in small fields, in PySCF (7 atoms): 145 s on 4 vCPUs (AMD EPYC).", "ωB97X-D3(BJ) single points of a neutral and its cation, with the neutral's Hartree–Fock orbitals and G0W0 levels, in PySCF (7 atoms): 16 s on 4 vCPUs (Intel Xeon)."]}